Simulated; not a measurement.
{"formula": "La2Ni3Zn5", "space_group": "P-4m2", "property": "relaxed structure and formation energy", "method": {"name": "r²SCAN", "program": "dft", "known_error": "On alloys and other crystals with few anions or none in our tests, it missed measured formation enthalpies by 0.05 eV per atom and volumes by 1.5% on average. Its competing phases and elements may have used any of our builds. Put on one zero, their energies agreed within 0.13 meV per atom in nine of ten, but about one magnetic run in fifty ended in another state."}, "notes": ["A learned potential took the relaxation's first steps, and DFT finished it. No distortion of lower symmetry was looked for, except any that an order of spins or orbitals brings, so the crystal may be unstable against one.", "The hull is built from a list of measured and predicted phases of these elements, in the same method. Most of those were relaxed by a learned potential and then loosely by DFT, which in a few left the potential's cell as it was.", "In our tests the cohesive energies of 22 transition metals missed by 0.4 eV per atom on average, and a compound carries its elements' errors in proportion.", "The states at the Fermi level are averaged over about 0.1 eV.", "A label such as Ni1 counts that element's sites, in the structure's order.", "The formation energy is relative to double hcp La, ferromagnetic fcc Ni and hcp Zn.", "Our list of phases has no other structure of this formula, so none was compared."], "structure": {"cell": {"a": 3.993, "c": 11.036}, "sites": [["La", "2g", 0, 0.5, 0.2245], ["Ni", "1a", 0, 0, 0], ["Ni", "2g", 0, 0.5, 0.8713], ["Zn", "1b", 0.5, 0.5, 0], ["Zn", "1c", 0.5, 0.5, 0.5], ["Zn", "1d", 0, 0, 0.5], ["Zn", "2g", 0, 0.5, 0.6467]], "relaxed_in": "r²SCAN", "before_relaxation": {"source": "a calculated one from the Alexandria database", "space_group": "P-4m2", "cell": {"a": 4.014, "c": 11.231}, "sites": [["La", "2g", 0, 0.5, 0.2234], ["Ni", "1a", 0, 0, 0], ["Ni", "2g", 0, 0.5, 0.8691], ["Zn", "1b", 0.5, 0.5, 0], ["Zn", "1c", 0.5, 0.5, 0.5], ["Zn", "1d", 0, 0, 0.5], ["Zn", "2g", 0, 0.5, 0.6483]]}}, "values": {"formation_energy_eV_per_atom": -0.284, "energy_above_hull_meV_per_atom": 99, "cohesive_energy_eV_per_atom": 3.2, "band_gap_eV": 0.0, "states_at_fermi_level_per_eV_per_atom": 0.51, "unenhanced_sommerfeld_coefficient_mJ_per_K2_per_mol_of_atoms": 1.2, "density_g_per_cm3": 7.37, "volume_Å3_per_atom": 17.6, "magnetic_order": "none", "dimensions_of_bonding": 3, "is_polar": false, "nearest_neighbours_Å": {"Ni–Ni": 2.45, "Ni–Zn": 2.45, "Zn–Zn": 2.57, "La–Ni": 3.01}, "neighbours": {"La": "6 Ni (4 at 3.01 and 2 at 3.18 Å), 10 Zn (4 at 3.16, 2 at 3.18 and 4 at 3.64 Å) and 4 La at 3.99 Å [1 more Ni at 3.90 Å]", "Ni1": "4 Ni at 2.45 Å, 4 Zn at 2.82 Å and 4 La at 3.18 Å [distorted cuboctahedron]", "Ni2": "2 Ni at 2.45 Å, 3 Zn (2 at 2.45 and 1 at 2.48 Å) and 4 La at 3.01 Å", "Zn1": "8 Ni (4 at 2.45 and 4 at 2.82 Å) and 4 La at 3.18 Å [distorted cuboctahedron]", "Zn2 and Zn3": "8 Zn at 2.57 to 2.82 Å and 4 La at 3.64 Å", "Zn4": "1 Ni at 2.48 Å, 4 Zn at 2.57 Å and 4 La at 3.16 Å"}, "lowest_mixture_of_other_formulas": [{"formula": "LaNi2Zn3", "space_group": "P6/mmm", "share_of_atoms": 0.6, "formation_energy_eV_per_atom": -0.367, "structure_is_by_analogy": true}, {"formula": "LaNiZn2", "space_group": "Cmcm", "share_of_atoms": 0.4, "formation_energy_eV_per_atom": -0.406, "structure_is_by_analogy": true}], "energy_above_that_mixture_meV_per_atom": 99}, "notes_on_the_results": {"notes": ["No lower state came from starting with parallel or opposed spins."]}, "run_times": {"relaxation_and_ground_state": ["The learned potential PET-OMat, first guess at the structure, which DFT may not use (10 atoms): 10 s on 4 vCPUs (AMD EPYC).", "r²SCAN single point, 9 runs: from 9 s (10 atoms, 196 k-points, light settings) to 62 s (20 atoms, 98 k-points, spin-polarised, light settings) on 4 vCPUs (AMD EPYC), summing to 3.3 min.", "r²SCAN single point, 2 runs (20 atoms, spin-polarised, light settings): 20 s (100 k-points) and 34 s (128 k-points) on 16 vCPUs (AMD EPYC).", "r²SCAN relaxation (10 atoms, 200 k-points, 6 steps): 36 s on 4 vCPUs (AMD EPYC).", "r²SCAN relaxation (10 atoms, 486 k-points, 5 steps): 18 s on 16 vCPUs (AMD EPYC).", "r²SCAN single point with band energies (10 atoms, 256 k-points, bands at 126 k-points): 12 s on 16 vCPUs (AMD EPYC).", "Together these used 39 vCPU-minutes."]}}